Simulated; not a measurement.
{"formula": "LaCuHf2N4", "space_group": "Cmcm", "property": "point defect", "of": {"defect": "Hf vacancy"}, "method": {"name": "HSE06 supercell at one k-point, with the atoms held where r²SCAN left them after a search in PBEsol, and corrected for its size", "program": "VASP 6.6.1, with our DFT code for the band gap and the permittivities, and pydefect 0.10.1 for the correction"}, "notes": ["Charges from +2 to −4 were calculated, in a supercell of 80 atoms whose images lie 9.9 Å apart. There, at one mean-value k-point, away from Γ, VASP relaxed 44 defect structures with PBEsol, and then, with r²SCAN, the best at each charge that the defect held. A relaxation stops, often at its first step in the second functional, once it is predicted to gain under 4 meV more in the first or 8 meV in the second, and that gain is counted. One that runs out of steps may have up to 50 meV left. The size correction (after Kumagai and Oba) uses a static permittivity of 37 to 90 by axis, from our DFT code's perturbation theory with r²SCAN. That functional gives this crystal a direct gap of only 0.50 eV, so the permittivity is a rough one, from a coarse k-mesh that avoids the points of high symmetry.", "Only the nearest neighbours are listed, so longer bonds may be left out."], "caution": "Some of these results are doubtful; see the notes after them.", "structure": {"cell": {"a": 3.302, "b": 10.955, "c": 11.208}, "sites": [["La", "4c", 0, 0.1028, 0.25], ["Cu", "4c", 0, 0.8375, 0.25], ["Hf", "8f", 0, 0.3657, 0.0556], ["N", "4a", 0, 0, 0], ["N", "4c", 0, 0.4417, 0.25], ["N", "8f", 0, 0.2634, 0.6051]], "relaxed_in": "r²SCAN", "starting_structure": "a calculated one from the Alexandria database"}, "values": {"host_band_gap_eV": 1.01, "stable_charges": null, "transition_levels": [{"charges": "+2/-3", "above_valence_band_eV": null, "below_conduction_band_eV": null}, {"charges": "-3/-4", "above_valence_band_eV": 0.86, "below_conduction_band_eV": 0.15}]}, "ground_state": {"method": "r²SCAN", "program": "our DFT code", "energy_above_hull_meV_per_atom": 38, "magnetic_order": "none"}, "notes_on_the_results": {"notes": ["VASP then ran HSE06 on eight of the defect's structures and on the perfect cell, with the atoms held. Those are the states that were stable in r²SCAN or might become so, and the hybrid hasn't tested any other charge. The valence-band top is the perfect cell's highest level, moved by r²SCAN's step from its k-point to the true top, and the gap of 1.0 eV is HSE06's by our DFT code. These values leave out spin–orbit coupling, which hardly changes the ground state's gap.", "A hybrid can put a charge's structures and spins in another order than r²SCAN does, and tends to favour bonds between anions. So any other one that r²SCAN had relaxed was to be repeated too, if by r²SCAN's differences of energy it would come within 0.2 eV of being stable in HSE06, or within 0.8 eV where it has more such bonds than r²SCAN's choice. That added one run, at a charge of +2. For the charge of +2, a state with one more such bond lies 0.43 eV below the first one that HSE06 ran, and takes its place. r²SCAN had put it 0.48 eV above its own choice.", "As the Fermi level rises through the gap, the defect's charge seems to go from +2 to −3, then −4. (+2/−3) isn't settled: at a charge of −1, its hole might trap itself in so polar a crystal, and no distortion that would trap it was calculated. The charge of +2 may not be stable at all, since the state at a charge of −1 may lie lower. (−3/−4) lies 0.86 eV above the valence-band top and 0.15 eV below the conduction-band bottom.", "At a charge of −4, its 6 nearest N (at first 2.12 to 2.33 Å away) move about 0.2 Å outwards. At a charge of −3, with one unpaired electron and 69% of the atoms' spin on two Cu and one N, its 6 nearest N (at first 2.12 to 2.33 Å away) move by 0.1 to 0.4 Å outwards. At a charge of +2, one N atom nearby moves 1.7 Å, and then has 2 N at 1.33 Å.", "At a charge of +1, HSE06 leaves a force of 1.5 eV/Å, net of any in the perfect cell, on an atom of a localised state that misses being stable by 0.13 eV, so that state might gain up to some tenths of an eV by relaxing.", "At a charge of −2 or above, the vacancy's holes can bond the anions around it in many ways. So further starting structures brought those anions together, or moved one towards the empty site. The most promising new structures, if any, were also relaxed in r²SCAN, and count where it finds them clearly lower. A still lower one isn't ruled out. That near the conduction-band bottom, and at so high a charge, (−3/−4) may not lie in the gap at all, given the error of the correction for the cell's size.", "The study in r²SCAN has these doubts, which the hybrid hasn't tested. With the Fermi level at the conduction-band bottom, Cu on Hf's site and a distant vacancy of Cu together may cost less, so there this vacancy may turn into such a pair.", "Separate calculations, on this crystal or similar ones, suggest that, at a charge of 0, −2, −3 or −4, the vacancy may have a lower structure than this search found, in which an atom of another element has left its own site for the empty one. So the values that this is estimated to change most aren't given, and others may be off by some tenths of an eV. The other values and notes are for the structures that were found, which may persist behind a barrier that wasn't calculated.", "The remaining notes are on the crystal's structure and ground state.", "In r²SCAN, a gap as narrow as this crystal's is often half the real one, or less."], "on_the_method": {"known_error": "This sort of defect wasn't checked systematically, but donors' levels deeper than 0.1 eV were 0.3 eV from measured ones on average, and anion vacancies' 0.5 eV."}}, "run_times": {"this_property": ["Our DFT code, r²SCAN single point (16 atoms, 48 k-points): 12 s on 4 vCPUs (AMD EPYC).", "Our DFT code, HSE06 single point with band energies (16 atoms, 96 k-points, bands at 2 k-points): 3.9 min on 16 vCPUs (AMD EPYC).", "Our DFT code, r²SCAN single point with band energies (16 atoms, 96 k-points, bands at 4 k-points): 17 s on 4 vCPUs (AMD EPYC).", "Our DFT code, r²SCAN DFPT permittivity and Born charges with their ground state (16 atoms, 40 k-points): 3.6 min on 16 vCPUs (AMD EPYC).", "Our DFT code, r²SCAN DFPT Γ-point phonons with their ground state (16 atoms, 40 k-points): 23 min on 16 vCPUs (AMD EPYC).", "pydefect, finite-size charge corrections, 53 runs: 2 to 13 s each on 4 vCPUs, summing to 2.5 min.", "Its runs, timed or not, include those on the perfect crystal, and the semilocal search for the defect's structures."]}}